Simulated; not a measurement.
{"formula": "CrRh6Zn", "space_group": "P4/mmm", "property": "orbital make-up of the electronic states", "method": {"name": "r²SCAN, with Löwdin's projections of the states", "program": "our DFT code", "known_error": "In our tests on 61 crystals, our DFT code and VASP agreed within 0.05 eV on a centre and 1 point on a share nine times in ten, but another choice of orbitals often changes a share by 10 to 60% of itself, and typically moves a centre by 0.1 eV, or by 0.3 for an early metal's d and 0.7 for a metal's p."}, "notes": ["Our DFT code projects the states on free atoms' orbitals, made orthogonal by Löwdin's method, and our own script averages over energy, so counts and shares are approximate.", "A shell's centre is the mean energy of the middle 80% of its filled states, over all its element's atoms, and its marks are the means around their 10% and 90% points. Its count includes its share of the bonds, so a formally empty shell has one too.", "In our tests against measurement (in arXiv:1505.05245 and arXiv:2007.11150), r²SCAN put the d states of Zn and Cd 1.6 to 3.2 eV too high.", "Energies are from the Fermi level, and states are counted down to −12 eV, or −17 for Cr 3d and Zn 3d. A shell may have gaps between its marks, so its centre is a mean and needn't be a level. Weight in a distant band can pull a mark far out, and the centre too.", "Densities of states are of both spins, and are converged to about 5%, except beside narrow peaks and in dips. Those at the Fermi level are averaged over about 0.1 eV, so beside a steep edge they take in its tail.", "The rest of the states lies in shells that aren't named, such as most elements' outer s, or in no orbital, as between the atoms. Most metals' empty p shells aren't projected on, so their neighbours' counts and shares take in part of that weight.", "The remaining notes are on the crystal's structure and ground state.", "r²SCAN puts the magnetic metals Cr, Fe and Co too low in energy beside many of their compounds, so one that has been made can seem unstable, most of all where that element is among its competing phases.", "r²SCAN can give a metal moments that are too large, or that the real one lacks, and can choose the wrong order."], "values": {"filled_shells": {"Cr 3d": {"electrons_per_atom": 4.9, "centre_eV": -2.38, "lower_mark_eV": -4.9, "upper_mark_eV": -0.6}, "Rh 4d": {"electrons_per_atom": 8.3, "centre_eV": -2.83, "lower_mark_eV": -5.1, "upper_mark_eV": -0.6}, "Zn 3d": {"electrons_per_atom": 10.0, "centre_eV": -7.09, "lower_mark_eV": -7.2, "upper_mark_eV": -6.2}}, "states_at_the_fermi_level_per_eV_per_atom": 1.07, "mean_states_per_eV_per_atom_in_ranges_from_the_fermi_level": {"−1.5 to 0 eV": 1.29, "−0.3 to 0 eV": 1.03, "0 to 0.3 eV": 0.95, "0 to 1.5 eV": 0.85}, "shares_at_the_fermi_level_percent": {"Rh 4d": 77, "Cr 3d": 12, "the rest": 10}, "states_at_the_fermi_level_per_eV_per_atom_of_its_element": {"Cr 3d": 1.05, "Rh 4d": 1.1, "Zn 3d": 0.033}}, "structure": {"cell": {"a": 3.783, "c": 7.587}, "sites": [["Cr", "1a", 0, 0, 0], ["Rh", "1c", 0.5, 0.5, 0], ["Rh", "1d", 0.5, 0.5, 0.5], ["Rh", "4i", 0, 0.5, 0.2458], ["Zn", "1b", 0, 0, 0.5]], "relaxed_in": "r²SCAN", "starting_structure": "a calculated one from the Alexandria database"}, "ground_state": {"method": "r²SCAN", "program": "our DFT code", "energy_above_hull_meV_per_atom": 34, "magnetic_order": "antiferromagnetic"}, "notes_on_the_results": {"notes": ["Within 1.5 eV of the Fermi level the density of states, per eV and atom and averaged over about 0.1 eV, is highest (1.59) at −0.90 eV. Within 1.5 eV of the Fermi level it is lowest (0.33) at the upper end of that range."]}, "run_times": {"this_property": ["Our DFT code, r²SCAN single point with density of states (16 atoms, 7×7×7 k-mesh, 13×13×13 k-mesh for the density of states, spin-polarised): 47 s on 16 vCPUs (AMD EPYC)."]}}